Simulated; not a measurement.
{"formula": "Sr2Pt7ZnP3", "space_group": "I-4m2", "property": "optical response and colour of a metal", "method": {"name": "r²SCAN", "program": "dft", "known_error": "In our tests on 21 metals, its reflectance near 633 nm missed the measured one by 4 percentage points in the median, but by 19 to 28 in copper, TiN and AuAl₂, and in an earlier test by 38 in VN."}, "notes": ["The spectrum is that of independent particles, without local fields or spin–orbit coupling. The free electrons' damping isn't calculated, but taken as 0.1 eV. The transitions between bands are smeared by 0.1 eV, and their lifetimes, which would smooth peaks and dips, are left out.", "A reflectance is a flat surface's at normal incidence, and the colour is that of its mirror reflection in daylight. They and ε are means over polarisations. The film is free-standing and has that mean ε, and the sunlight is AM1.5G. The sphere is far smaller than the wavelength, and a value for a range is a mean over photon energy.", "The lowest plasmon is taken as the first energy at which ε₁ rises through zero with an ε₂ under 2, or under 5 if that zero is sharp. The strongest peak of energy loss can lie far higher. Over 8 eV ε₁ often grazes zero, so the plasmon can be many eV wide, and another zero could have counted. Its energy hasn't been tested against measurement."], "values": {"unscreened_plasma_energy_of_free_electrons_eV": 2.57, "least_unscreened_plasma_energy_over_polarisations_eV": 1.21, "polarisation_of_plasmon_and_onset": "across c", "lowest_plasmon_eV": 14.78, "interband_onset_eV": null, "reflectance_percent": {"450 nm": 48, "550 nm": 53, "633 nm": 55, "650 nm": 56}, "permittivity_at_633_nm": {"ε1": -1.9, "ε2": 17}, "interband_ε2": {"0.5 eV": 43, "0.75 eV": 38, "1 eV": 47, "1.25 eV": 42, "1.5 eV": 33, "2 eV": 17, "3 eV": 12, "5 eV": 6.7}, "plasmonic_quality_−ε1/ε2_at_633_nm": 0.12, "colour_CIELAB": {"L*": 77, "a*": 3, "b*": 4, "C*": 5}, "sunlight_absorbed_by_an_opaque_piece_percent": 42, "daylight_through_a_10_nm_film_percent": 28, "width_of_hyperbolic_range_eV": 0.0, "absorption_of_a_small_sphere_in_water_um2_per_um3": {"400 to 700 nm": 19, "700 to 1350 nm": 4.1}, "mean_interband_ε2_from_800_to_2500_nm": 41}, "structure": {"cell": {"a": 4.092, "c": 26.932}, "sites": [["Sr", "4e", 0, 0, 0.3358], ["Pt", "2a", 0, 0, 0], ["Pt", "4e", 0, 0, 0.2065], ["Pt", "4f", 0, 0.5, 0.0703], ["Pt", "4f", 0, 0.5, 0.5716], ["Zn", "2b", 0, 0, 0.5], ["P", "2c", 0, 0.5, 0.25], ["P", "4e", 0, 0, 0.1192]], "relaxed_in": "r²SCAN", "starting_structure": "a calculated one, made by putting other elements into a structure from the Materials Project or the Crystallography Open Database and relaxing it with the learned potential PET-OMat"}, "ground_state": {"method": "r²SCAN", "program": "dft", "energy_above_hull_meV_per_atom": 8, "magnetic_order": "none"}, "notes_on_the_results": {"notes": ["The free electrons' plasma energy is 2.57 eV (3.0 across c and 1.2 along c). The plasmon is given for light polarised across c, where the crystal conducts best. That polarisation's ε₁ first rises through zero at 0.41 eV, but with an ε₂ of 58 that is too damped to count as a plasmon. The lowest zero that is sharp, or has little loss, is the plasmon at 14.78 eV.", "Up to 8 eV, the mean ε₂ of the transitions between bands has a local peak of 47 at 1.0 eV. For light polarised across c, the ε₂ of the transitions between bands is already over 1 at 0.3 eV, the lowest energy that is looked at, so no onset is given. A clear window, in which it stays under 1 just above the plasmon, is looked for only where the plasmon lies under 5 eV.", "At 633 nm, by axis, ε is −5.1 + 15i across c and 4.4 + 21i along c. Depending on the polarisation, it reflects 57% across c and 51% along c, a contrast of 6 points.", "The absorption of a small sphere of it in water has no strong, clear peak between 0.5 and 5 eV, but rises to 55 μm² per μm³ by 5 eV. The sphere's plasmon needs ε₁ near −3.5 and a small ε₂.", "From 1.16 eV to 1.58 eV, ε₁ is negative for one polarisation and positive for another, and that is the widest of several such stretches. But to count as hyperbolic it has to be larger in size than ε₂ in both, and no such range is 0.05 eV wide. Within that stretch it comes nearest at 1.42 eV, where ε is −10 + 33i across c and 12 + 39i along c."]}, "run_times": {"this_property": ["r²SCAN single point with independent-particle optics (13 atoms, 256 k-points, 128-point k-mesh for the optics, 201 bands, k·p interpolation between the k-points): 2.1 min on 4 vCPUs (AMD EPYC)."]}}